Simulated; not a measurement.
{"formula": "GeTe", "space_group": "R3m", "property": "dielectric response", "method": {"name": "r²SCAN perturbation theory for the field, and r²SCAN+rVV10 finite displacements for the vibrations, at 0 K", "program": "dft", "known_error": "In our tests against measurements, in r²SCAN, electronic permittivities of main-group and closed-shell compounds were typically 4% too high (65 crystals), and static ones over 40 were from 6 to 130% too high, the largest worst (8, mostly measured at room temperature)."}, "notes": ["In our tests on crystals that have gaps under 1.5 eV and no Pb or Bi, the electronic permittivity was up to 40% off.", "The indices and the reflectance, at normal incidence, hold well below the gap and above the vibrations, and the polarisability is by Clausius and Mossotti's relation. A single permittivity is a mean over directions, and the single index and the reflectance follow from the mean electronic permittivity. The principal indices are listed lowest first, and the birefringence is their spread.", "Tensors have x along a and y in the plane of a and b, and a Born tensor is that of the atom at its site's listed position, with a row for each direction of the field.", "The listed frequencies are harmonic, at Γ and transverse, with each degenerate set given once. Stability away from Γ wasn't calculated.", "The static permittivity is for a cell that keeps its shape, so it leaves out any part from a piezoelectric strain.", "The values leave out spin–orbit coupling.", "The remaining notes are on the crystal's structure and ground state.", "A real form can lie above another if it is made at high pressure or temperature. DFT can also misrank two forms, as r²SCAN puts rutile above anatase, and hcp Co above bcc.", "Without spin–orbit coupling, a narrow gap in r²SCAN+rVV10 of a compound of Sb, Te, Hg or Tl can be too wide as well as too narrow."], "caution": "The crystal's structure or ground state is in some doubt; see the notes after the results.", "values": {"static_permittivity": 82.5, "electronic_permittivity": 37.4, "ionic_permittivity": 45.1, "refractive_index": 6.12, "principal_refractive_indices": [5.563, 6.375, 6.375], "birefringence": 0.811, "reflectance_below_the_gap": 0.517, "electronic_polarisability_Å3_per_formula_unit": 12.0, "static_permittivity_tensor": [[104, 0, 0], [0, 104, 0], [0, 0, 38.7]], "electronic_permittivity_tensor": [[40.6, 0, 0], [0, 40.6, 0], [0, 0, 31.0]], "born_charges_e": [{"site": "Ge", "mean": 4.72, "tensor": [[5.57, 0, 0], [0, 5.57, 0], [0, 0, 3.01]]}, {"site": "Te", "mean": -4.72, "tensor": [[-5.57, 0, 0], [0, -5.57, 0], [0, 0, -3.01]]}], "infrared_active_frequencies_cm-1": [98, 151], "permittivity_that_each_adds": [42.5, 2.59], "other_optical_frequencies_cm-1": [], "highest_polar_longitudinal_frequency_cm-1": 169}, "measured": ["The measured highest Raman-active phonon that isn't an LO mode is about 127 cm⁻¹, by Raman scattering (quoted by Hase et al., arXiv:1011.3624, 2010).", "Another published value of the highest Raman-active phonon that isn't an LO mode is 122 cm⁻¹, at 300 K, by Raman scattering, on a film (Andrikopoulos et al., arXiv:cond-mat/0602167, 2006).", "The measured electronic permittivity is about 32, without the free carriers' part, by infrared ellipsometry, on a polycrystalline film (Yang et al., Scientific Reports, 2019).", "A measured frequency includes anharmonicity, which a harmonic one leaves out, and a mode that the measurement doesn't see can lie higher.", "Measured: electronic permittivity 37 (crystalline, degenerate p-type).", "Measured: electronic permittivity 36 (295 K).", "Measured: electronic permittivity 35 (2e+20 carriers per cm³, p-type).", "Measured: highest zone-centre phonon 123 cm⁻¹ (rhombohedral, A1 mode, Raman).", "Measured: highest zone-centre phonon 127 cm⁻¹ (rhombohedral ferroelectric, Raman scattering).", "Measured: refractive index 6."], "structure": {"cell": {"a": 4.172, "c": 10.811}, "sites": [["Ge", "3a", 0, 0, 0], ["Te", "3a", 0, 0, 0.4677]], "relaxed_in": "r²SCAN+rVV10", "starting_structure": "a calculated one from the Materials Project"}, "ground_state": {"method": "r²SCAN+rVV10", "program": "dft", "energy_above_hull_meV_per_atom": 24, "magnetic_order": "none"}, "notes_on_the_results": {"notes": ["Of the 45.1 that the ions add to the mean permittivity, 42.5 comes from the vibration at 98 cm⁻¹ (kinetic energy 64% Ge and 36% Te). The polar vibrations' mean frequency, weighted by what each adds and taken over inverse squares, is 99 cm⁻¹.", "The lowest optical vibration's kinetic energy is 64% Ge and 36% Te, and the highest one's 64% Ge and 36% Te.", "The remaining notes are on the crystal's structure and ground state.", "The crystal lies 24 meV per atom above another structure of this formula, one from Alexandria in space group R-3m, whose strongest bonds, judged by their lengths, form layers."]}, "run_times": {"this_property": ["r²SCAN+rVV10 finite-difference Γ-point phonons with their ground state (2 atoms, 9×9×9 k-mesh): 20 s on 16 vCPUs (AMD EPYC).", "r²SCAN DFPT permittivity and Born charges with their ground state (2 atoms, 9×9×9 k-mesh, 12×12×12 k-mesh for the field's response in a reduced basis): 2.2 min on 4 vCPUs (AMD EPYC).", "Together these used 14 vCPU-minutes."]}}